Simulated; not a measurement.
{"formula": "Ca3Ga2", "space_group": "Immm", "property": "optical response and colour of a metal", "method": {"name": "r²SCAN", "program": "dft", "known_error": "In our tests on 21 metals, its reflectance near 633 nm missed the measured one by 4 percentage points in the median, but by 19 to 28 in copper, TiN and AuAl₂, and in an earlier test by 38 in VN."}, "notes": ["The spectrum is that of independent particles, without local fields or spin–orbit coupling. The free electrons' damping isn't calculated, but taken as 0.1 eV. The transitions between bands are smeared by 0.1 eV, and their lifetimes, which would smooth peaks and dips, are left out.", "A reflectance is a flat surface's at normal incidence, and the colour is that of its mirror reflection in daylight. They and ε are means over polarisations. The film is free-standing and has that mean ε, and the sunlight is AM1.5G. The sphere is far smaller than the wavelength, and a value for a range is a mean over photon energy. The dip is the lowest clear local minimum from 390 to 750 nm, and its place is only rough.", "The lowest plasmon is taken as the first energy at which ε₁ rises through zero with an ε₂ under 2, or under 5 if that zero is sharp. The strongest peak of energy loss can lie far higher. Over 8 eV ε₁ often grazes zero, so the plasmon can be many eV wide, and another zero could have counted. Its energy hasn't been tested against measurement."], "caution": "The crystal's structure or ground state is in some doubt; see the notes after the results.", "structure": {"cell": {"a": 4.951, "b": 6.795, "c": 8.055}, "sites": [["Ca", "2a", 0, 0, 0], ["Ca", "4j", 0.5, 0, 0.2919], ["Ga", "4h", 0, 0.1847, 0.5]], "relaxed_in": "r²SCAN", "starting_structure": "a calculated one from the Alexandria database"}, "values": {"unscreened_plasma_energy_of_free_electrons_eV": 3.39, "least_unscreened_plasma_energy_over_polarisations_eV": 2.61, "polarisation_of_plasmon_and_onset": "along a", "lowest_plasmon_eV": 11.64, "interband_onset_eV": null, "reflectance_percent": {"450 nm": 53, "550 nm": 58, "633 nm": 56, "650 nm": 57}, "permittivity_at_633_nm": {"ε1": -5.1, "ε2": 15}, "dip_in_reflectance": {"wavelength_nm": 600, "reflectance_percent": 55}, "interband_ε2": {"0.5 eV": 8.1, "0.75 eV": 18, "1 eV": 25, "1.25 eV": 30, "1.5 eV": 24, "2 eV": 15, "3 eV": 5.3, "5 eV": 5.6}, "plasmonic_quality_−ε1/ε2_at_633_nm": 0.34, "colour_CIELAB": {"L*": 80, "a*": -4, "b*": 4, "C*": 6}, "sunlight_absorbed_by_an_opaque_piece_percent": 44, "daylight_through_a_10_nm_film_percent": 33, "width_of_hyperbolic_range_eV": 0.19, "absorption_of_a_small_sphere_in_water_um2_per_um3": {"400 to 700 nm": 29, "700 to 1350 nm": 6.2}, "mean_interband_ε2_from_800_to_2500_nm": 22}, "ground_state": {"method": "r²SCAN", "program": "dft", "energy_above_hull_meV_per_atom": 21, "magnetic_order": "none"}, "notes_on_the_results": {"notes": ["The free electrons' plasma energy is 3.39 eV (4.0 along a, 2.6 along b and 3.4 along c). The plasmon is given for light polarised along a, where the crystal conducts best. That polarisation's ε₁ first rises through zero at 1.50 eV, but with an ε₂ of 11 that is too damped to count as a plasmon. The lowest zero that is sharp, or has little loss, is the plasmon at 11.64 eV.", "Up to 8 eV, the mean ε₂ of the transitions between bands has a local peak of 30 at 1.2 eV. For light polarised along a, the ε₂ of the transitions between bands is already over 1 at 0.3 eV, the lowest energy that is looked at, so no onset is given. A clear window, in which it stays under 1 just above the plasmon, is looked for only where the plasmon lies under 5 eV.", "At 633 nm, by axis, ε is −1.1 + 9.1i along a, −12 + 15i along b and −2.1 + 21i along c. Depending on the polarisation, it reflects 43% along a, 69% along b and 57% along c, a contrast of 25 points by the unrounded values.", "Between 0.5 and 5 eV, a small sphere of it in water absorbs with its most prominent peak at 2.93 eV, where its cross-section for each volume is 57 μm² per μm³ and ε is −2.6 + 3.3i for the polarisation that absorbs most. By 5 eV that cross-section has risen further, to 80. The sphere's plasmon needs ε₁ near −3.5 and a small ε₂.", "From 0.50 eV to 0.69 eV the crystal is hyperbolic: ε₁ is negative for one polarisation and positive for another, and in both larger in size than ε₂. The loss matters least at 0.60 eV, where ε is −26 + 12i along a, 25 + 14i along b and −1.2 + 21i along c. Its lower end is set by the positive ε₁, and just beyond it ε is 12 + 12i along b. Its upper end is set by the negative ε₁, and just beyond it ε is −12 + 13i along a.", "The remaining notes are on the crystal's structure and ground state.", "Another structure of this formula, one built by analogy with a form of Eu₃Ga₂, in space group C2/c, lies 12 meV per atom below the crystal."]}, "run_times": {"this_property": ["r²SCAN single point with independent-particle optics (5 atoms, 500 k-points, 250-point k-mesh for the optics, 82 bands, k·p interpolation between the k-points): 49 s on 4 vCPUs (AMD EPYC)."]}}